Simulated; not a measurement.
{"formula": "SrZrO3", "space_group": "I4/mcm", "property": "point defect", "of": {"defect": "Nb on Zr's site"}, "method": {"name": "r²SCAN supercell at one k-point, searched from several starting structures in PBEsol, relaxed in VASP, given its energies by single points in our DFT code, corrected for its size, and set against HSE06's band edges", "program": "VASP 6.6.1 for the supercells' structures, with our DFT code for their energies, our DFT code for the band edges and the permittivity, and pydefect 0.10.1 for the correction", "known_error": "Twenty donors' levels were 0.15 eV from measured ones on average, but the seven deeper than 0.1 eV were 0.4 off and the worst 1.4; formation energies were 0.5 eV off for Schottky and Frenkel pairs, nearly all in halides, and a like calculation of neutral oxygen vacancies was 0.8 eV off. All those tests but the oxygen vacancies' had VASP's energies for the supercells, and not our DFT code's. The cells weren't relaxed again in our DFT code, which would usually change the energies only slightly. A capture's relaxation and emission peak are more sensitive to that."}, "notes": ["Charges from +1 to −3 were calculated, in a supercell of 60 atoms whose images lie 10.0 Å apart. There, at one mean-value k-point, away from Γ, VASP relaxed 18 defect structures with PBEsol, and then, with r²SCAN, the best at each charge that the defect held. A relaxation stops, often at its first step in the second functional, once it is predicted to gain under 4 meV more in the first or 8 meV in the second, and that gain is counted. One that runs out of steps may have up to 50 meV left. The size correction (after Kumagai and Oba) uses a static permittivity of 30 to 52 by axis.", "The remaining notes are on the crystal's structure and ground state.", "A real form can lie above another if it is made at high pressure or temperature. DFT can also misrank two forms, as r²SCAN puts rutile above anatase, and hcp Co above bcc.", "The gap in r²SCAN is typically 20 to 30% too narrow, by our tests."], "caution": "Some of these results are doubtful; see the notes after them.", "values": {"host_band_gap_eV": 5.22, "stable_charges": [1, 0, -1, -2], "transition_levels": [{"charges": "+1/0", "above_valence_band_eV": 4.48, "below_conduction_band_eV": 0.74}, {"charges": "0/-1", "above_valence_band_eV": 4.77, "below_conduction_band_eV": 0.46}, {"charges": "-1/-2", "above_valence_band_eV": 5.2, "below_conduction_band_eV": 0.03}], "formation_energy_with_fermi_level_at_valence_band_top_eV": {"+1": -4.03, "0": 0.45, "-1": 5.22, "-2": 10.41}, "formation_energy_with_fermi_level_in_mid_gap_eV": -1.42, "growth_for_these_energies": {"favours_the_defect": "most", "chemical_potentials_from_elements_at_0_K_eV": {"Nb": -0.12, "Zr": -2.55}, "in_equilibrium_with": ["solid SrNbO₃ from the Materials Project"]}, "unpaired_electrons": {"+1": 0, "0": 1, "-1": 2, "-2": 3}, "capture_of_a_carrier": {"charge_before": 0, "captures": "hole", "zero_phonon_line_eV": 4.48, "relaxation_energy_eV": 0.96, "mean_phonon_energy_meV": 85, "huang_rhys_factor": 11.2, "classical_barrier_to_nonradiative_capture_eV": 3.25, "emission_peak_if_radiative_eV": 3.53, "emission_width_at_300_K_eV": 0.7}}, "structure": {"cell": {"a": 5.771, "c": 8.358}, "sites": [["Sr", "4b", 0, 0.5, 0.25], ["Zr", "4c", 0, 0, 0], ["O", "4a", 0, 0, 0.25], ["O", "8h", 0.192, 0.692, 0]], "relaxed_in": "r²SCAN", "starting_structure": "a calculated one from the Materials Project"}, "ground_state": {"method": "r²SCAN", "program": "our DFT code", "energy_above_hull_meV_per_atom": 10, "magnetic_order": "none"}, "notes_on_the_results": {"notes": ["The perfect crystal gains by a distortion that a defect or a carrier set off in another calculation, so it is probably unstable at 0 K, and these numbers are for the undistorted form.", "Aligned by the mean electrostatic potential, HSE06's valence-band top lies 0.71 eV below r²SCAN's, and its conduction-band bottom 0.29 eV above r²SCAN's, whose gap is 4.22 eV with the supercell's settings. Unless it is said below, a deep level stays put while those edges move, so its depth changes by that edge's shift.", "The formation energies and levels are from single points in our DFT code with r²SCAN, at the same k-point, on the structures that VASP relaxed: the perfect cell's and the defect's at charges of +1, 0, −1, −2 and −3. The elements' energies are our DFT code's too, as the chemical potentials are. The structures, the spins, the orbitals that decide which states count and the relaxation that follows a capture are VASP's. So are r²SCAN's own gap and band edges above, and the energy by which the perfect crystal traps a carrier, which therefore compares only roughly with the energies here.", "At a charge of +1, it has 6 O at 2.02 Å, where Zr had 6 O at 2.09 Å. At a charge of 0, with one unpaired electron and 80% of the atoms' spin on one Nb, it has 6 O at 2.02 to 2.10 Å, where Zr had 6 O at 2.09 Å. At a charge of −1, with two unpaired electrons and 79% of the atoms' spin on one Nb, it has 6 O at 2.10 to 2.15 Å, where Zr had 6 O at 2.09 Å. At a charge of −2, with three unpaired electrons and 75% of the atoms' spin on one Nb, it has 6 O at 2.15 to 2.18 Å, where Zr had 6 O at 2.09 Å.", "At a charge of 0 the defect can capture a hole from the valence-band top, which frees 4.48 eV. The atoms then move, by 1.4 amu^½ Å in mass-weighted distance, and give 0.96 eV to phonons, so the emission peaks at 3.53 eV. Of that relaxation, 0.46 eV is the correction for the cell's size, mostly for the ions' polarisation beyond it. The motion and its forces are only those within the cell. By the forces that set off that motion, the phonons' mean energy is 85 meV, and so the Huang–Rhys factor is 11. That makes the band 0.67 eV wide at half its height in the cold, and 0.70 eV at 300 K. The two states' parabolas cross 3.3 eV up, which is the classical barrier to capture without light. Any error in HSE06's gap passes into these energies. Stiff modes rule the phonons' mean energy, so the Huang–Rhys factor is a lower bound. The hole is taken from its band's edge, though by this method it first traps itself in this crystal, by 0.56 eV, which would lower the zero-phonon line by as much. In our tests in GaN, this method's emission peaks were 0.15 to 0.9 eV too low.", "Where Nb has a partly filled d or f shell, its levels are less sure, since r²SCAN misplaces such a shell. That near the conduction-band bottom, and at so high a charge, (−1/−2) may not lie in the gap at all, given the error of the correction for the cell's size.", "With the Fermi level at the valence-band top, the formation energy is 16.77 eV at a charge of −3. By these runs that charge is never stable, and in a larger cell the defect may not keep it.", "O₂ is taken as no richer than at 1000 K and 1 bar, and all else is at 0 K. With the Fermi level less than 4.03 eV above the valence-band top, or less than 0.02 eV below the conduction-band bottom, its energy is below zero, so it would form until it had pushed the Fermi level back.", "The level (−1/−2) lies inside r²SCAN's own conduction band, and would leave the gap if it moved with that edge to HSE06's. Each charge's spin was chosen in PBEsol, at a k-point that splits degenerate levels, so a higher one may be the true one. Only the nearest neighbours are listed, so longer bonds may be left out. HSE06 often makes so wide a gap too narrow, by a few tenths of an eV or, in the widest, by over 2 eV, so levels may lie further from one edge or both than is given, and one just inside the true gap may be missed. The edges' error also passes into the formation energies of charged states, and of those with a shallow or localised carrier.", "The remaining notes are on the crystal's structure and ground state.", "The crystal lies 10 meV per atom above another structure of this formula, a measured one (COD 1528398) in space group Pnma."]}, "run_times": {"this_property": ["Our DFT code, r²SCAN single point, 7 runs: from 4 s (10 atoms, 75 k-points) to 66 s (60 atoms, 1 k-point, spin-polarised, charged cell) on 4 vCPUs, summing to 4.5 min.", "Our DFT code, HSE06 single point with band energies (10 atoms, 75 k-points, bands at 3 k-points): 31 s on 16 vCPUs (AMD EPYC).", "Our DFT code, r²SCAN single point with band energies (10 atoms, 5×5×5 k-mesh, bands at 4 k-points): 5 s on 4 vCPUs (AMD EPYC).", "Our DFT code, r²SCAN DFPT Γ-point phonons, permittivity and Born charges with their ground state (10 atoms, 75 k-points, further k-points of its own for the field's response): 15 s on 16 vCPUs (AMD EPYC).", "pydefect, finite-size charge corrections, 22 runs: 1 to 3 s each on 4 vCPUs (AMD EPYC), summing to 46 s.", "Its runs, timed or not, include those on the perfect crystal, and any on an element, but not those behind its hull of competing phases."]}}